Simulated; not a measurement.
{"formula": "ZnInPS", "space_group": "R3m", "property": "point defect", "of": {"defect": "P vacancy"}, "method": {"name": "DD-RSH-CAM supercell at one k-point, with the atoms held where r²SCAN left them after a search in PBEsol, and corrected for its size", "program": "VASP 6.6.1, with our DFT code for the band gap and the permittivities, and pydefect 0.10.1 for the correction", "known_error": "Seven anion vacancies' levels were 0.2 eV from measured ones on average."}, "notes": ["Charges from +3 to −1 were calculated, in a supercell of 48 atoms whose images lie 10.6 Å apart. There, at one mean-value k-point, away from Γ, VASP relaxed 13 defect structures with PBEsol, and then, with r²SCAN, the best at each charge that the defect held. A relaxation stops, often at its first step in the second functional, once it is predicted to gain under 4 meV more in the first or 8 meV in the second, and that gain is counted. One that runs out of steps may have up to 50 meV left. The size correction (after Kumagai and Oba) uses a static permittivity of 10.3 to 11.5 by axis.", "The remaining notes are on the crystal's structure and ground state.", "The gap in r²SCAN is typically 20 to 30% too narrow, by our tests."], "caution": "Some of these results are doubtful; see the notes after them.", "structure": {"cell": {"a": 4.033, "c": 19.538}, "sites": [["Zn", "3a", 0, 0, 0], ["In", "3a", 0, 0, 0.4977], ["P", "3a", 0, 0, 0.1196], ["S", "3a", 0, 0, 0.6279]], "relaxed_in": "r²SCAN", "starting_structure": "a calculated one from the Alexandria database"}, "values": {"host_band_gap_eV": 1.95, "stable_charges": [3, 1, 0, -1], "further_charges_may_be_stable": true, "transition_levels": [{"charges": "+3/+1", "above_valence_band_eV": 0.02, "below_conduction_band_eV": 1.94}, {"charges": "+1/0", "above_valence_band_eV": 1.14, "below_conduction_band_eV": 0.81}, {"charges": "0/-1", "above_valence_band_eV": 1.54, "below_conduction_band_eV": 0.42}]}, "ground_state": {"method": "r²SCAN", "program": "our DFT code", "energy_above_hull_meV_per_atom": 67, "magnetic_order": "none"}, "notes_on_the_results": {"notes": ["VASP then ran DD-RSH-CAM on five of the defect's structures and on the perfect cell, with the atoms held. Those are the states that were stable in r²SCAN or might become so, and the hybrid hasn't tested any other charge. The valence-band top is the perfect cell's highest level, moved by r²SCAN's step from its k-point to the true top, and the gap of 2.0 eV is DD-RSH-CAM's by our DFT code. DD-RSH-CAM's share of exact exchange falls from 100% at short range to 14% at long range, which is the inverse of the crystal's electronic permittivity, and is half way between at 0.4 Å.", "As the Fermi level rises through the gap, the defect's charge goes from +3 to +1, then 0, then −1. (+3/+1) lies 0.02 eV above the valence-band top and 1.94 eV below the conduction-band bottom. It takes more than one electron at once (negative U), and there the charge +2 lies 0.28 eV higher. (+1/0) lies 1.14 eV above the valence-band top and 0.81 eV below the conduction-band bottom. (0/−1) lies 1.54 eV above the valence-band top and 0.42 eV below the conduction-band bottom.", "Counting from the valence-band top, the study from r²SCAN's energies, in HSE06's gap of 1.7 eV, has (+1/0) at 0.88 eV; (0/−1) at 1.31 eV. That puts (+1/0) 0.81 eV and (0/−1) 0.38 eV below HSE06's conduction-band bottom.", "At a charge of +3, its nearest Zn (at first 2.34 Å away) moves about 0.65 Å outwards, and its 3 nearest In (at first 2.49 Å away) move about 0.45 Å outwards. At a charge of +1, its nearest Zn (at first 2.34 Å away) moves about 0.65 Å outwards, and its 3 nearest In (at first 2.49 Å away) move about 0.3 Å inwards. At a charge of 0, with one unpaired electron and 54% of the atoms' spin on two In, its nearest Zn (at first 2.34 Å away) moves about 0.6 Å outwards, and its 3 nearest In (at first 2.49 Å away) move by 0.3 to 0.6 Å inwards. At a charge of −1, its nearest Zn (at first 2.34 Å away) moves about 0.55 Å outwards, and its 3 nearest In (at first 2.49 Å away) move by 0.3 to 0.7 Å inwards.", "That near the valence-band top, and at so high a charge, (+3/+1) may not lie in the gap at all, given the error of the correction for the cell's size.", "The study in r²SCAN has these doubts, which the hybrid hasn't tested. With the Fermi level at the valence-band top, S on P's site and a distant vacancy of S together cost 1.0 eV less, so there this vacancy may turn into such a pair."]}, "run_times": {"this_property": ["Our DFT code, r²SCAN DFPT permittivity and Born charges with their ground state (4 atoms, 256 k-points, 864-point k-mesh for the density and further k-points of its own for the field's response): 45 s on 4 vCPUs (AMD EPYC).", "Our DFT code, RPA@r²SCAN dielectric matrix at one q-point with its ground state (4 atoms, 4 k-points, 824 empty bands, 150 eV screening cutoff): 15 s on 4 vCPUs (Intel Xeon).", "Our DFT code, DD-RSH-CAM single point (4 atoms, 196 k-points): 28 s on 16 vCPUs (Intel Xeon).", "Our DFT code, r²SCAN single point (4 atoms, 108 k-points): 3 s on 4 vCPUs (AMD EPYC).", "Our DFT code, HSE06 single point (4 atoms, 196 k-points): 11 s on 16 vCPUs (AMD EPYC).", "Our DFT code, r²SCAN single point with band energies (4 atoms, 196 k-points, bands at 4 k-points): 3 s on 4 vCPUs (AMD EPYC).", "Our DFT code, r²SCAN DFPT Γ-point phonons, permittivity and Born charges with their ground state (4 atoms, 256 k-points, 864-point k-mesh for the density and further k-points of its own for the field's response): 21 s on 16 vCPUs (AMD EPYC).", "pydefect, finite-size charge corrections, 18 runs: 1 to 4 s each on 4 vCPUs (AMD EPYC), summing to 48 s.", "Its runs, timed or not, include those on the perfect crystal, and the semilocal search for the defect's structures."]}}